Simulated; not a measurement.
{"formula": "NaTlSnBr6", "space_group": "P-31c", "property": "relaxed structure and formation energy", "method": {"name": "r²SCAN+rVV10", "program": "our DFT code"}, "notes": ["A learned potential took the relaxation's first steps, and DFT finished it. No distortion of lower symmetry was looked for, except any that an order of spins or orbitals brings, so the crystal may be unstable against one.", "The values with spin–orbit coupling rest on a further run, with no atom moved. All the others leave it out. In our tests on six compounds, our DFT code and VASP differed by 0.01 eV per atom on average in the coupling's effect on the formation energy.", "The hull is built from a list of measured and predicted phases of these elements, in the same method. Most of those were relaxed by a learned potential and then loosely by DFT, which in a few left the potential's cell as it was.", "Without spin–orbit coupling, which lowers free atoms of Tl, Pb, Bi and Po, the cohesive energy is too high.", "The formation energy is relative to bcc Na, hcp Tl, grey Sn and solid Br₂.", "Our list of phases has no other structure of this formula, so none was compared.", "Without spin–orbit coupling, the gap in r²SCAN+rVV10 of a halide of Tl or Pb is typically about 10% too narrow."], "values": {"formation_energy_eV_per_atom": -1.011, "energy_above_hull_meV_per_atom": 50, "cohesive_energy_eV_per_atom": 2.77, "band_gap_eV": 1.79, "gap_is_direct": false, "least_direct_gap_eV": 1.87, "density_g_per_cm3": 4.47, "volume_Å3_per_atom": 34.07, "magnetic_order": "none", "formation_energy_with_spin_orbit_eV_per_atom": -0.989, "band_gap_with_spin_orbit_eV": 1.76, "least_direct_gap_with_spin_orbit_eV": 1.83, "dimensions_of_bonding": 3, "is_polar": false, "nearest_neighbours_Å": {"Sn–Br": 2.63, "Na–Br": 2.93, "Tl–Br": 3.24}, "neighbours": {"Na": "6 Br at 2.93 Å [NaBr₆ octahedron, angles 77 to 95°]", "Tl": "6 Br at 3.24 Å [TlBr₆ octahedron]", "Sn": "6 Br at 2.63 Å [SnBr₆ octahedron, angles 87 to 95°]", "Br": "1 Sn at 2.63 Å, 1 Na at 2.93 Å and 1 Tl at 3.24 Å"}, "lowest_mixture_of_other_formulas": [{"formula": "Na2SnBr6", "space_group": "P2_1/c", "share_of_atoms": 0.5, "formation_energy_eV_per_atom": -1.226, "structure_is_by_analogy": true}, {"formula": "Tl2SnBr6", "space_group": "P2_1/c", "share_of_atoms": 0.5, "formation_energy_eV_per_atom": -0.897, "structure_is_from": "Alexandria"}], "energy_above_that_mixture_meV_per_atom": 50}, "structure": {"cell": {"a": 7.278, "c": 13.369}, "sites": [["Na", "2c", "1/3", "2/3", 0.25], ["Tl", "2b", 0, 0, 0], ["Sn", "2d", "2/3", "1/3", 0.25], ["Br", "12i", 0.0313, 0.3837, 0.6349]], "relaxed_in": "r²SCAN+rVV10", "before_relaxation": {"source": "a calculated one from the Alexandria database", "space_group": "P-31c", "cell": {"a": 7.44, "c": 13.883}, "sites": [["Na", "2c", "1/3", "2/3", 0.25], ["Tl", "2b", 0, 0, 0], ["Sn", "2d", "2/3", "1/3", 0.25], ["Br", "12i", 0.0345, 0.3838, 0.6385]]}}, "notes_on_the_results": {"notes": ["Through its 6 Br, Na shares edges with 3 Sn, and corners with 6 Tl. Through its 6 Br, Tl shares corners with 6 Na and 6 Sn. Through its 6 Br, Sn shares edges with 3 Na, and corners with 6 Tl.", "No moments survive from a start with parallel spins.", "The band gap is indirect, from Γ to M. The least direct gap lies at Γ."], "on_the_method": {"known_error": "On compounds with a large volume per atom in our tests, it missed measured formation enthalpies by 0.06 eV per atom and volumes by 1.7% on average. Its competing phases and elements may have used any of our builds. Put on one zero, their energies agreed within 0.13 meV per atom in nine of ten, but about one magnetic run in fifty ended in another state."}}, "run_times": {"relaxation_and_ground_state": ["The learned potential PET-MAD, first guess at the structure, which DFT may not use (18 atoms): 10 s on 4 vCPUs (Intel Xeon).", "Our DFT code, r²SCAN+rVV10 single point (18 atoms, 32 k-points, spin-polarised): 5 s on 16 vCPUs (AMD EPYC).", "Our DFT code, r²SCAN+rVV10 single point (18 atoms, 12 k-points): 11 s on 4 vCPUs (Intel Xeon).", "Our DFT code, r²SCAN+rVV10 relaxation, 2 runs (18 atoms): 14 s (75 k-points, 2 steps) and 15 s (32 k-points, 7 steps) on 16 vCPUs (Intel Xeon).", "Our DFT code, r²SCAN+rVV10 single point with band energies, 2 runs (18 atoms, 32 k-points): 11 s (bands at 17 k-points) and 15 s (bands at 29 k-points) on 16 vCPUs (Intel Xeon).", "Our DFT code, r²SCAN+rVV10+SOC single point with band energies (18 atoms, 12 k-points, bands at 9 k-points): 21 s on 16 vCPUs (Intel Xeon).", "Together these used 23 vCPU-minutes."]}}